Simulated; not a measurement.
{"formula": "CrRh5Zn4", "space_group": "P4/mmm", "property": "plasma frequency and Fermi velocity", "method": {"name": "r²SCAN", "program": "The DFT code and BoltzTraP2 26.3.1", "known_error": "In our tests on 28 metals, its plasma frequencies missed the measured ones by 13% in the median and were mostly too high, most of all in the magnets Fe and FeSn, at 1.7 and 2.6 times the measured."}, "notes": ["BoltzTraP2 interpolated the bands from 1275 irreducible k-points. The sums over the Fermi surface are at 300 K, without spin–orbit coupling. The plasma frequency is Drude's, unscreened. All electrons are taken to have one mean free path λ, which isn't calculated. Correlations that make electrons heavier are left out.", "These are the figures of the magnetic order that is given, and can change much with that order.", "The remaining notes are on the crystal's structure and ground state.", "r²SCAN puts the magnetic metals Cr, Fe and Co too low in energy beside many of their compounds, so one that has been made can seem unstable, most of all where that element is among its competing phases.", "r²SCAN can give a metal moments that are too large, or that the real one lacks, and can choose the wrong order."], "values": {"plasma_frequency_eV": 4.31, "rms_fermi_velocity_1e5_m_per_s": 4.19, "resistivity_times_mean_free_path_1e-16_ohm_m2": 12.3, "lowest_plasma_frequency_eV": 3.72, "highest_plasma_frequency_eV": 4.58, "resistivity_times_mean_free_path_along_best_axis_1e-16_ohm_m2": 11.1, "resistivity_times_mean_free_path_along_worst_axis_1e-16_ohm_m2": 15.7}, "structure": {"cell": {"a": 2.984, "c": 14.993}, "sites": [["Cr", "1a", 0, 0, 0], ["Rh", "1d", 0.5, 0.5, 0.5], ["Rh", "2h", 0.5, 0.5, 0.0998], ["Rh", "2h", 0.5, 0.5, 0.3004], ["Zn", "2g", 0, 0, 0.2031], ["Zn", "2g", 0, 0, 0.4006]], "relaxed_in": "r²SCAN", "starting_structure": "a calculated one from the Alexandria database"}, "ground_state": {"method": "r²SCAN", "program": "dft", "energy_above_hull_meV_per_atom": 17, "magnetic_order": "antiferromagnetic"}, "notes_on_the_results": {"notes": ["The plasma frequency is 4.58 eV in the ab plane and 3.72 along c, with a root mean square of 4.31. On their own k-mesh, these sums have 0.54 states per eV and atom at the Fermi level.", "The resistivity times λ is 11.1 × 10⁻¹⁶ Ω m² in the ab plane and 15.7 along c, with a harmonic mean of 12.3."]}, "run_times": {"this_property": ["r²SCAN single point with band energies, 13 runs (20 atoms, 324 k-points, spin-polarised): from 38 s (bands at 35 k-points) to 2.9 min (bands at 319 k-points) on 16 vCPUs, summing to 19 min.", "BoltzTraP2, band interpolation and Boltzmann transport, 5 runs (20 atoms, 42 bands): from 6 s (35 irreducible k-points) to 27 s (1,275 irreducible k-points) on 4 vCPUs (Intel Xeon), summing to 60 s.", "Together these used 5.1 vCPU-hours."]}}